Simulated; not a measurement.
{"formula": "LaSbO3", "space_group": "P2_1/m", "property": "electric field gradients and quadrupole couplings", "method": {"name": "r²SCAN+rVV10", "program": "dft", "known_error": "In our tests on 74 crystals, 83 quadrupole couplings of various elements lay typically 10% from the measured ones, and within 25% four times in five, though small ones can be far off."}, "notes": ["The gradients are for atoms at rest. Vzz is the tensor's principal value of largest size. A coupling is the size of eQVzz/h, for the isotope's tabulated quadrupole moment Q (Stone, IAEA, INDC(NDS)-0833, 2021). A site's number counts its element's sites in the structure's order.", "Spin–orbit coupling is left out, which can move the gradients at and beside Sb. In our tests it moved some heavy elements' by next to nothing, and Bi's in Bi₂Se₃ by over half.", "The remaining notes are on the crystal's structure and ground state.", "The gap in r²SCAN+rVV10 is typically 20 to 30% too narrow, by our tests."], "structure": {"cell": {"a": 4.205, "b": 5.453, "c": 6.91, "beta": 100.34}, "sites": [["La", "2e", 0.2029, 0.25, 0.3489], ["Sb", "2e", 0.3625, 0.25, 0.8578], ["O", "2e", 0.8439, 0.25, 0.8217], ["O", "4f", 0.2943, 0.5025, 0.6511]], "relaxed_in": "r²SCAN+rVV10", "starting_structure": "a guess, made by putting other elements into another crystal's structure, and relaxing or resizing it with learned potentials"}, "values": {"sites": {"La": {"Vzz_1e21_V_per_m2": 19.9, "asymmetry": 0.73, "isotope": "139La", "quadrupole_coupling_size_MHz": 99.2, "highest_NQR_line_MHz": 20.0}, "Sb": {"Vzz_1e21_V_per_m2": -36.2, "asymmetry": 0.06, "Vzz_axis": "at 45° to its shortest bond (to O)", "isotope": "121Sb", "quadrupole_coupling_size_MHz": 475, "highest_NQR_line_MHz": 142}, "O1": {"Vzz_1e21_V_per_m2": 6.71, "asymmetry": 0.62, "isotope": "17O", "quadrupole_coupling_size_MHz": 4.15, "highest_NQR_line_MHz": 1.17}, "O2": {"Vzz_1e21_V_per_m2": 7.14, "asymmetry": 0.18, "isotope": "17O", "quadrupole_coupling_size_MHz": 4.42, "highest_NQR_line_MHz": 1.32}}}, "ground_state": {"method": "r²SCAN+rVV10", "program": "dft", "energy_above_hull_meV_per_atom": 73, "magnetic_order": "none"}, "notes_on_the_results": {"notes": ["By Löwdin's projections, Sb's p orbital along the axis of Vzz holds 0.90 electrons, and the two across it 0.59 each on average. These counts move charge from anions to cations, so they compare only between sites with like neighbours, and to about 0.03 electron. In our tests such counts followed large changes of a gradient, but not always those of about 10%."]}, "run_times": {"this_property": ["r²SCAN+rVV10 single point with electric field gradients (10 atoms, 270 k-points): 9 s on 16 vCPUs (AMD EPYC).", "r²SCAN+rVV10 single point (10 atoms, 270 k-points): 10 s on 16 vCPUs (AMD EPYC).", "Together these used 5.1 vCPU-minutes."]}}